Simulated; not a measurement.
{"formula": "C16H14O2", "space_group": "P2_1", "property": "refractive index and optical absorption", "method": {"name": "r²SCAN+rVV10 by independent particles, moved to HSE06's gap, without excitons, local fields, phonons or spin–orbit coupling", "program": "dft", "known_error": "In our tests on three crystals of molecules or rare-gas atoms the refractive index was 6 to 9% too high, partly because their relaxed cells are denser than the measured ones."}, "notes": ["Local fields, which are strong in a molecule or a molecular ion, would lower the index most along its bonds, and can halve the birefringence, though they hardly changed a carbonate's.", "The onsets rest on HSE06's gap, which is too narrow in such crystals, and leave out excitons, which lower a real edge and so take back much of that error, or reverse it. In our two tests, that gap lay 0.3 and 0.4 eV above the measured edge of absorption.", "Coordinates of k are in the reciprocal axes of the conventional cell.", "The remaining notes are on the crystal's structure and ground state.", "In a crystal of molecules, the gap in r²SCAN+rVV10 was typically 35 to 45% narrower than by G₀W₀ in our tests."], "structure": {"cell": {"a": 5.868, "b": 7.526, "c": 13.321, "beta": 95.83}, "sites": [["C", "2a", 0.0054, 0, 0.0642], ["C", "2a", 0.0169, 0.6014, 0.7616], ["C", "2a", 0.0053, 0.3734, 0.4747], ["C", "2a", 0.0688, 0.7939, 0.6166], ["C", "2a", 0.082, 0.1933, 0.3318], ["C", "2a", 0.1067, 0.0961, 0.1474], ["C", "2a", 0.0995, 0.9986, 0.9738], ["C", "2a", 0.1846, 0.6681, 0.285], ["C", "2a", 0.2303, 0.3501, 0.5169], ["C", "2a", 0.3072, 0.1916, 0.1361], ["C", "2a", 0.3001, 0.0951, 0.9634], ["C", "2a", 0.309, 0.1727, 0.3732], ["C", "2a", 0.3812, 0.2495, 0.4661], ["C", "2a", 0.4052, 0.1907, 0.0454], ["C", "2a", 0.3934, 0.6773, 0.255], ["C", "2a", 0.438, 0.7043, 0.1482], ["H", "2a", 0.0202, 0.9259, 0.9093], ["H", "2a", 0.1118, 0.9535, 0.4865], ["H", "2a", 0.0317, 0.675, 0.2318], ["H", "2a", 0.152, 0.4289, 0.9278], ["H", "2a", 0.1581, 0.6543, 0.3639], ["H", "2a", 0.2441, 0.8096, 0.6497], ["H", "2a", 0.2851, 0.4101, 0.5894], ["H", "2a", 0.286, 0.6744, 0.0965], ["H", "2a", 0.3873, 0.2714, 0.1974], ["H", "2a", 0.4266, 0.0924, 0.3346], ["H", "2a", 0.4552, 0.1707, 0.6907], ["H", "2a", 0.4393, 0.7651, 0.9608], ["H", "2a", 0.4444, 0.7288, 0.5006], ["H", "2a", 0.492, 0.8415, 0.1361], ["O", "2a", 0.2089, 0.5349, 0.7623], ["O", "2a", 0.3761, 0.0879, 0.8715]], "relaxed_in": "r²SCAN+rVV10", "starting_structure": "a measured one from the Crystallography Open Database"}, "values": {"refractive_index_at_long_wavelengths": 1.82, "electronic_permittivity": 3.29, "refractive_index_at_589_nm": 1.88, "refractive_index_at_589_nm_by_polarisation": {"along b": 1.66, "at 37° from a": 1.87, "at 32° from c": 2.09}, "birefringence_at_long_wavelengths": 0.346, "birefringence_at_589_nm": 0.423, "abbe_number": 15, "onset_of_direct_absorption_at_1_per_μm_eV": 3.88, "onset_above_band_gap_eV": 0.0, "onset_of_direct_absorption_at_10_per_μm_eV": 3.9, "direct_absorption_at_589_nm_per_μm": 0, "efficiency_of_an_ideal_solar_cell_0.5_μm_thick_by_direct_absorption_percent": 0.1}, "ground_state": {"method": "r²SCAN+rVV10", "program": "dft", "energy_above_hull_meV_per_atom": 210, "magnetic_order": "none"}, "notes_on_the_results": {"notes": ["Every transition is moved up by 0.77 eV, which makes the least direct gap 3.88 eV, as in HSE06. That is also its band gap.", "The transition across r²SCAN+rVV10's least direct gap, at the zone-boundary point k = (0.5, 0, −0.5), is allowed: its Kane energy 2|p|²/m is 1.13 eV, as a mean over polarisations.", "Some polarisation reaches 1 per μm at 3.88 eV, and at 4.02 eV all of them do, a spread of 0.14 eV. The first polarisation lies at 22° from c and the last along b, 90° apart.", "Up to 11 eV, the mean ε₂, smoothed by 0.1 eV, has peaks of 5.2 at 4.1 eV, 2.4 at 4.9 eV, 5.3 at 6.1 eV and 1.3 at 8.0 eV.", "The remaining notes are on the crystal's structure and ground state.", "Its volume ends 9% smaller than in the measured structure from which it began. The calculation leaves out thermal and zero-point expansion."]}, "run_times": {"this_property": ["HSE06 single point with band energies (64 atoms, 18 k-points, bands at 7 k-points): 44 s on 32 vCPUs (Intel Xeon).", "r²SCAN+rVV10 single point with independent-particle optics (64 atoms, 30 k-points, 237 bands, k·p interpolation between the k-points): 1.7 min on 16 vCPUs (Intel Xeon).", "r²SCAN+rVV10 single point with independent-particle optics (64 atoms, 30 k-points, 1 k-point for the optics, 88 empty bands): 31 s on 16 vCPUs (Intel Xeon).", "Together these used 59 vCPU-minutes."]}}